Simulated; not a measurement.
{"formula": "Cs2RbInP2", "space_group": "Ibam", "property": "spin–orbit splittings at the band edges", "method": {"name": "r²SCAN with spin–orbit coupling", "program": "dft", "known_error": "In our tests on 11 semiconductors with no atom heavier than tellurium, r²SCAN's split-off energies were typically 5% under the measured ones (in Carrier and Wei, arXiv:cond-mat/0403409), while its gaps are usually too narrow, and its spin splittings have had only one test against measurement (Sakano et al., arXiv:1205.3005)."}, "notes": ["The bands, and so the gap, were made self-consistent with spin–orbit coupling, with no atom moved.", "The crystal has an inversion, which with time reversal keeps every level twofold, so no band's spins are split.", "Coordinates of k are in the reciprocal axes of the conventional cell.", "The remaining notes are on the crystal's structure and ground state.", "The gap in r²SCAN+rVV10 is typically 20 to 30% too narrow, by our tests."], "values": {"r²SCAN_gap_without_the_coupling_eV": 1.24, "r²SCAN_gap_with_the_coupling_eV": 1.24, "valence_top_at": "near k = (0, 0.42, 0)", "conduction_bottom_at": "Γ", "valence_spin_splitting_meV": 0, "valence_spin_splitting_coefficient_α_eV_Å": 0, "conduction_spin_splitting_meV": 0, "conduction_spin_splitting_coefficient_α_eV_Å": 0}, "structure": {"cell": {"a": 7.793, "b": 15.658, "c": 6.931}, "sites": [["Cs", "8j", 0.2345, 0.3218, 0], ["Rb", "4a", 0, 0, 0.25], ["In", "4b", 0.5, 0, 0.25], ["P", "8j", 0.1808, 0.5909, 0]], "relaxed_in": "r²SCAN+rVV10", "starting_structure": "a calculated one from the Alexandria database"}, "ground_state": {"method": "r²SCAN+rVV10", "program": "dft", "energy_above_hull_meV_per_atom": 0, "magnetic_order": "none"}, "notes_on_the_results": {"notes": ["Without the coupling, neither edge is a threefold level that lies clear of the other bands, so no split-off energy is given."]}, "run_times": {"this_property": ["r²SCAN single point, 2 runs (12 atoms): 11 s (24 k-points) and 16 s (96 k-points) on 4 vCPUs (Intel Xeon).", "r²SCAN single point with band energies, 2 runs (12 atoms, 24 k-points): 16 s (bands at 20 k-points) and 22 s (bands at 30 k-points) on 4 vCPUs (Intel Xeon).", "r²SCAN+SOC single point with band energies (12 atoms, 24 k-points, with a search for the band edges over many further k-points): 11 s on 16 vCPUs (AMD EPYC).", "Together these used 7.3 vCPU-minutes."]}}